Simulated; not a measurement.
{"formula": "BaPd3In2", "space_group": "P6/mmm", "property": "Bader charges", "method": {"name": "r²SCAN, with Bader's analysis of the density", "program": "our DFT code", "known_error": "In our tests on over 100 crystals, our DFT code's and VASP's mean charges of an element differed by 0.01 e in the median, and by about 0.3 e at most, in perchlorates, where our DFT code's match a calculation with all the electrons."}, "notes": ["A Bader charge is not an oxidation state: in a salt it's usually smaller, and in an alloy it also counts how the atoms share the space.", "Our own script averages the atoms' charges, and gives any maximum of the density on a bond between two like atoms of a non-metal or metalloid to those atoms.", "Electrons between the atoms, as in an electride, count as an atom's unless the density has a maximum there."], "caution": "The crystal's structure or ground state is in some doubt; see the notes after the results.", "values": {"mean_charges_e": {"Ba": 1.28, "Pd": -0.65, "In": 0.33}, "mean_basin_volumes_Å3": {"Ba": 26.5, "Pd": 22.4, "In": 19.2}}, "structure": {"cell": {"a": 5.999, "c": 4.239}, "sites": [["Ba", "1a", 0, 0, 0], ["Pd", "3g", 0.5, 0, 0.5], ["In", "2c", "1/3", "2/3", 0]], "relaxed_in": "r²SCAN", "starting_structure": "a calculated one from the Alexandria database"}, "ground_state": {"method": "r²SCAN", "program": "our DFT code", "energy_above_hull_meV_per_atom": 16, "magnetic_order": "none"}, "notes_on_the_results": {"notes": ["The remaining notes are on the crystal's structure and ground state.", "The crystal lies 16 meV per atom above another structure of this formula, one from our own calculations in space group P6mm."]}, "run_times": {"this_property": ["Our DFT code, r²SCAN single point with Bader charges (6 atoms, 972 k-points): 17 s on 4 vCPUs (AMD EPYC)."]}}